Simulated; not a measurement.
{"subject": "A step of wet etching: the Si–Si bond of SiH₂(SiH₃)–SiH₃, attacked in water by HO₂⁻, as an oxidant, with 1 further water molecule", "context": "The cluster is a free molecule that stands for one site of silicon, with no lattice to hold it. The etchant is met in the SC-1 clean. Clusters and etchants are crossed systematically, so this needn't be a workable etch, and one step's rate isn't a film's etch rate.", "cluster_smiles": "[SiH3][SiH2:1][SiH3:2]", "etchant_smiles": "[O-:3][OH:4]", "numbered_atoms": "1 is the centre, 2 leaves it, and 3 or an atom like it attacks, and parts from 4. Protons on N, O, S and halogens are free to move, so the names are of the starting forms.", "total_charge": -1, "method": {"search": "A learned potential (OrbMol-v2), with a correction for the solvent that we fitted to DFT, searched at random for the complexes, intermediates and saddles, with protons passing directly or by way of the other molecules. It kept only paths on which the named etchant breaks the named bond, though a water may bind the centre too, and which leave the cluster's other bonds whole. So an attack by another of the molecules, on another bond or on a capping group may be faster. Most of that search ran on a quicker network that we taught to copy the potential, which then refined the lowest. All structures are closed shells, so no path by way of radicals, or of the solid's own electrons and holes, was searched.", "structures_and_vibrations": "B3LYP-D4 in PySCF, in a C-PCM continuum of water with SMD's radii (but at least 2 Å for metals), then converged the lowest candidates, followed each saddle downhill to both its ends by relaxations in short steps, and gave the vibrations, by differences of its forces. Its basis is def2-SVP on H to F, and def2-TZVP on heavier atoms without the main groups' f functions, with diffuse functions on N, chalcogens and halogens. Every structure, vibration and energy here is from DFT or beyond. ", "energies": "Final energies are single points by PySCF, in the def2-TZVPD basis with density fitting, in SMD's continuum of water at 25 °C, with SMD18's radii for Br and I and at least 2 Å for each metal. Elements past Kr have def2's scalar-relativistic core potentials, and there is no other relativity, no spin–orbit coupling and no counterpoise correction. The second continuum is C-PCM, with 1.2 times the van der Waals radii (1.32 Å for H, and at least 2.4 Å for metals) and no surface tensions. The values in a vacuum are on the same structures. There most ions with two or more negative charges don't bind their last electrons, which only the basis holds in. CCSD(T) is a composite estimate of its basis limit in a vacuum, with ωB97M-V's solvation energy added: Hartree–Fock in quadruple zeta, MP2's correlation extrapolated from triple and quadruple zeta (both by PySCF), and Psi4's DLPNO-CCSD(T) less its local MP2 in triple zeta, with its normal cut-offs, but for a tight one on pairs and looser ones on triples. The bases are jun-cc-pV(n+d)Z for H, B to F and Al to Cl, cc-pwCVnZ for the d block, and aug-cc-pwCVnZ less its highest diffuse shell for the heavier p block, with core potentials from Cu on. The d block's outer cores and the heavier p block's d shells are correlated, and other cores are frozen. On 14 small reactions of ours, the local approximation was 0.014 eV (0.6% of their mean size) from canonical CCSD(T) on average, and at most 0.04 eV (3%), and bound every complex a little too weakly.", "charges_and_bond_orders": "Charges, Wiberg's bond orders (both in intrinsic atomic orbitals) and frontier levels are ωB97M-V's in SMD. Atoms are numbered by their lines in that point's own structure, and angles are in degrees.", "free_energies": "A free energy adds to each method's energy the zero-point and thermal terms of a rigid rotor and harmonic oscillator, with Grimme's free-rotor entropy for soft modes, at 1 mol/L. Each state is the lowest arrangement that was found for it, with no symmetry number or entropy of conformers, so values are for one bond. Changes of conformer and of hydrogen bonds, the moves of protons away from an intermediate's centre or within the reactants' and products' complexes, and a metal's uptake of water are all taken to be fast.", "barriers_and_rates": "The barrier is the largest rise in free energy along the path, from the separate reactants, their complex, or any intermediate that is reached before that rise's top. B3LYP-D4, with estimated thermal terms, judges which minima off the path are so reached. But where such a minimum seemed deep enough to raise the barrier, and its way in lay within about 30 kJ/mol of that top, ωB97M-V at 25 °C settles it for all methods. Every method's barrier is along the path that is lowest by ωB97M-V, which needn't be its own lowest. Rates are Eyring's, with no tunnelling or recrossing. The continuum is that of pure water at 25 °C at every temperature, which is a rough stand-in for a hot or concentrated bath, and its own entropy is counted in the energy. Bringing molecules together costs a gas's entropy here, so a barrier from the separate reactants probably grows too fast with temperature, by roughly 15 kJ/mol in 100 K, and these rates give no reliable activation energy."}, "known_errors": "These calculations missed their check against measurements, in every method. On 31 measured rates of molecules in water, ωB97M-V's barriers are 13 kJ/mol (17%) off on average, which is over a hundredfold in rate. It orders 49 of 53 clearly different pairs of molecules' rates rightly, but its differences are about as far off as the measured ones are large. Against 19 etch rates of Si, Ge and their compounds, each taken as one site's barrier, it's 27 kJ/mol (30%) off, and orders only 16 of 21 clear pairs rightly, so it doesn't predict selectivities. Its 22 activation energies are 30 kJ/mol (51%) too low on average. No molecule tested an oxidation, fluoride's attack on Si, or any bond of Si or Ge but Si–O, and nothing tested HfO₂, ZrO₂, a low-k film or any III–V compound but AlN. For Si–Si and Si–H bonds, ωB97M-V's barriers are 4 kJ/mol (5%) off on average against five etch rates of silicon, in baths with no oxidant. The continuum alone hydrates a small ion too weakly, so with few waters the separate reactants lie too high, by tens of kJ/mol where there are none, and the levels above them are too low. The barrier can still be much higher, with so little water to carry a proton or hydrate the group that leaves. In our oxidations by peroxides, ωB97M-V is on average 14 kJ/mol (about 12% of the barrier) above CCSD(T) at 100 highest saddles whose O–O is over 1.7 Å, by up to 49, but on average level with it at 292 shorter ones. So a barrier with a long O–O is probably too high, and its choice between two mechanisms with unlike O–O lengths is unreliable. The products' complex is the lowest oxidised form that was found, which may lie further steps beyond the last saddle. In our own tests, three new searches in place of the one, with an earlier and less thorough way of following them up, moved 102 barriers by 4 kJ/mol (6%) on average, 13 of them by over 10, and by at most 26. Converging and vibrating the structures again in a triple-zeta basis on every atom moved 21 smaller cases' barriers by 1.2 kJ/mol (1.4%) on average, and by at most 4. The forces leave out the grid's response. Adding it, on a finer grid, moved 34 structures' free energies by 0.3 kJ/mol on average (0.4% of a typical barrier), and by at most 3.", "separate_reactants": {"about": "The zero of every level is the cluster alone at 1 mol/L, and the etchant together with its waters at 1 mol/L, each in the continuum.", "cluster": {"centre": "Si2", "centre's_charge": 0.2, "centre's_neighbours": [{"atoms": "Si2–Si3", "group": "SiH₃, which leaves", "length_ang": 2.348, "bond_order": 1.01, "charge": 0.4}, {"atoms": "Si2–Si1", "group": "SiH₃", "length_ang": 2.347, "bond_order": 1.01, "charge": 0.4, "angle_from_the_leaving_atom": 111}, {"atoms": "Si2–H7", "group": "H", "length_ang": 1.489, "bond_order": 0.96, "charge": -0.11, "angle_from_the_leaving_atom": 110}, {"atoms": "Si2–H8", "group": "H", "length_ang": 1.489, "bond_order": 0.96, "charge": -0.11, "angle_from_the_leaving_atom": 110}], "highest_filled_eV": -9.796, "lowest_empty_eV": 1.121}, "etchant_with_its_waters": {"molecules": "HO₂⁻ + H₂O", "highest_filled_eV": -8.452}}, "mechanism": "oxidation in several steps", "lowest_path_found": [{"point": "the reactants' complex", "molecules": "Si₃H₈ + HO₂⁻ + H₂O", "free_energy_at_25_C_kJ_per_mol": {"ωB97M-V": 23.7, "PBE0-D3(BJ)": 28.5, "r²SCAN-D4": 22.5, "LC-ωPBE-D3(BJ)": 29.8, "CCSD(T)": 28.6, "ωB97M-V in C-PCM": 14.4}, "energy_without_thermal_terms_by_ωB97M-V_kJ_per_mol": -26.9, "centre": "Si2", "centre's_charge": 0.23, "centre's_neighbours": [{"atoms": "Si2–Si3", "group": "SiH₃, which leaves", "length_ang": 2.333, "bond_order": 1.0, "charge": 0.41}, {"atoms": "Si2–Si1", "group": "SiH₃", "length_ang": 2.338, "bond_order": 1.0, "charge": 0.4, "angle_from_the_leaving_atom": 112}, {"atoms": "Si2–H10", "group": "H", "length_ang": 1.487, "bond_order": 0.96, "charge": -0.12, "angle_from_the_leaving_atom": 111}, {"atoms": "Si2–H11", "group": "H", "length_ang": 1.504, "bond_order": 0.91, "charge": -0.17, "angle_from_the_leaving_atom": 109}]}, {"point": "saddle 1", "what": "Between the two ends of its descents, Si3–O4 forms.", "unstable_mode_per_cm": "79i", "that_mode_mostly_changes": ["Si3–O4"], "free_energy_at_25_C_kJ_per_mol": {"ωB97M-V": 26.5, "PBE0-D3(BJ)": 30.6, "r²SCAN-D4": 25.1, "LC-ωPBE-D3(BJ)": 33.2, "CCSD(T)": 31.6, "ωB97M-V in C-PCM": 14.0}, "energy_without_thermal_terms_by_ωB97M-V_kJ_per_mol": -26.9, "centre": "Si2", "centre's_charge": 0.21, "centre's_neighbours": [{"atoms": "Si2–Si3", "group": "SiH₃(O), which leaves", "length_ang": 2.331, "bond_order": 0.99, "charge": 0.45}, {"atoms": "Si2–Si1", "group": "SiH₃", "length_ang": 2.345, "bond_order": 1.0, "charge": 0.39, "angle_from_the_leaving_atom": 110}, {"atoms": "Si2–H10", "group": "H", "length_ang": 1.49, "bond_order": 0.96, "charge": -0.12, "angle_from_the_leaving_atom": 110}, {"atoms": "Si2–H11", "group": "H", "length_ang": 1.498, "bond_order": 0.93, "charge": -0.15, "angle_from_the_leaving_atom": 114}], "other_changing_bonds": [{"atoms": "Si3–O4", "length_ang": 2.369, "bond_order": 0.15}]}, {"point": "intermediate 1", "what": "an intermediate with the bond whole", "molecules": "Si₃H₉O₂⁻ + H₂O", "free_energy_at_25_C_kJ_per_mol": {"ωB97M-V": 8.4, "PBE0-D3(BJ)": 10.4, "r²SCAN-D4": 3.7, "LC-ωPBE-D3(BJ)": 16.9, "CCSD(T)": 11.9, "ωB97M-V in C-PCM": -5.7}, "energy_without_thermal_terms_by_ωB97M-V_kJ_per_mol": -47.3, "centre": "Si2", "centre's_charge": 0.14, "centre's_neighbours": [{"atoms": "Si2–Si3", "group": "SiH₃(O), which leaves", "length_ang": 2.37, "bond_order": 0.91, "charge": 0.55}, {"atoms": "Si2–Si1", "group": "SiH₃", "length_ang": 2.347, "bond_order": 1.01, "charge": 0.38, "angle_from_the_leaving_atom": 107}, {"atoms": "Si2–H10", "group": "H", "length_ang": 1.493, "bond_order": 0.94, "charge": -0.14, "angle_from_the_leaving_atom": 120}, {"atoms": "Si2–H11", "group": "H", "length_ang": 1.494, "bond_order": 0.95, "charge": -0.13, "angle_from_the_leaving_atom": 109}]}, {"point": "saddle 2", "what": "Between the two ends of its descents, Si2–O4 forms, Si2–Si3 breaks and O4–O5 breaks.", "unstable_mode_per_cm": "422i", "that_mode_mostly_changes": ["O4–O5", "Si2–O4"], "free_energy_at_25_C_kJ_per_mol": {"ωB97M-V": 36.5, "PBE0-D3(BJ)": 28.7, "r²SCAN-D4": 2.0, "LC-ωPBE-D3(BJ)": 60.7, "CCSD(T)": 27.4, "ωB97M-V in C-PCM": 19.3}, "energy_without_thermal_terms_by_ωB97M-V_kJ_per_mol": -10.3, "centre": "Si2", "centre's_charge": 0.09, "centre's_neighbours": [{"atoms": "Si2–Si3", "group": "SiH₃(O), which leaves", "length_ang": 2.517, "bond_order": 0.62, "charge": 0.72}, {"atoms": "Si2–Si1", "group": "SiH₃", "length_ang": 2.344, "bond_order": 1.01, "charge": 0.36, "angle_from_the_leaving_atom": 114}, {"atoms": "Si2–O4", "group": "O(O)(Si)", "length_ang": 2.583, "bond_order": 0.15, "charge": -0.58, "hydrogen_bonds_accepted": 1, "angle_from_the_leaving_atom": 40}, {"atoms": "Si2–H10", "group": "H", "length_ang": 1.499, "bond_order": 0.95, "charge": -0.14, "angle_from_the_leaving_atom": 120}, {"atoms": "Si2–H11", "group": "H", "length_ang": 1.505, "bond_order": 0.93, "charge": -0.15, "angle_from_the_leaving_atom": 105}], "other_changing_bonds": [{"atoms": "O4–O5", "length_ang": 1.607, "bond_order": 0.83}]}, {"point": "the products' complex", "molecules": "Si₂H₆O + SiH₃O⁻ + H₂O", "free_energy_at_25_C_kJ_per_mol": {"ωB97M-V": -498.1, "PBE0-D3(BJ)": -477.0, "r²SCAN-D4": -493.7, "LC-ωPBE-D3(BJ)": -486.4, "CCSD(T)": -504.3, "ωB97M-V in C-PCM": -511.8}, "energy_without_thermal_terms_by_ωB97M-V_kJ_per_mol": -552.5, "centre": "Si2", "centre's_charge": 0.87, "centre's_neighbours": [{"atoms": "Si2–Si3", "group": "SiH₃(O), which leaves", "length_ang": 4.533, "bond_order": 0, "charge": 1.0}, {"atoms": "Si2–Si1", "group": "SiH₃", "length_ang": 2.355, "bond_order": 0.96, "charge": 0.32}, {"atoms": "Si2–O6", "group": "OH", "length_ang": 1.644, "bond_order": 0.8, "charge": -0.97, "hydrogen_bonds_accepted": 0}, {"atoms": "Si2–H10", "group": "H", "length_ang": 1.493, "bond_order": 0.89, "charge": -0.19}, {"atoms": "Si2–H11", "group": "H", "length_ang": 1.49, "bond_order": 0.91, "charge": -0.17}]}], "barrier": {"at_25_C_kJ_per_mol": {"ωB97M-V": 36.5, "PBE0-D3(BJ)": 30.6, "r²SCAN-D4": 25.1, "LC-ωPBE-D3(BJ)": 60.7, "CCSD(T)": 31.6, "ωB97M-V in C-PCM": 26.1}, "range_over_the_methods_kJ_per_mol": 35.6, "that_range_as_percent_of_ωB97M-V's_barrier": 97, "by_ωB97M-V_it_runs": "from the separate reactants to saddle 2", "its_parts_by_ωB97M-V_kJ_per_mol": {"energy_in_a_vacuum": -132.0, "the_continuum": 121.7, "zero_point_energy": 2.4, "thermal_enthalpy": 1.5, "minus_T_times_entropy": 43.0}, "the_same_rise_by_the_structures'_B3LYP-D4_kJ_per_mol": 43.4}, "rates": [{"celsius": 25, "barrier_by_ωB97M-V_kJ_per_mol": 36.5, "log10_of_the_rate_per_second_with_1_mol_per_L_of_etchant": {"ωB97M-V": 6.4, "PBE0-D3(BJ)": 7.4, "r²SCAN-D4": 8.4, "LC-ωPBE-D3(BJ)": 2.2, "CCSD(T)": 7.3, "ωB97M-V in C-PCM": 8.2}, "log10_of_the_dilute_rate_constant_from_the_separate_reactants_by_ωB97M-V_L_per_mol_s": 6.4}, {"celsius": 80, "barrier_by_ωB97M-V_kJ_per_mol": 44.8, "log10_of_the_rate_per_second_with_1_mol_per_L_of_etchant": {"ωB97M-V": 6.2, "PBE0-D3(BJ)": 7.0, "r²SCAN-D4": 7.8, "LC-ωPBE-D3(BJ)": 2.7, "CCSD(T)": 6.9, "ωB97M-V in C-PCM": 8.8}}], "another_path": {"mechanism": "oxidation in several steps", "points": ["the reactants' complex", {"point": "saddle 3", "what": "Between the two ends of its descents, Si2–O5 forms.", "unstable_mode_per_cm": "59i", "that_mode_mostly_changes": ["Si2–O5"], "free_energy_at_25_C_kJ_per_mol": {"ωB97M-V": 25.4, "PBE0-D3(BJ)": 29.5, "r²SCAN-D4": 24.1, "LC-ωPBE-D3(BJ)": 32.4, "CCSD(T)": 30.1, "ωB97M-V in C-PCM": 13.8}, "energy_without_thermal_terms_by_ωB97M-V_kJ_per_mol": -27.7, "centre": "Si2", "centre's_charge": 0.28, "centre's_neighbours": [{"atoms": "Si2–Si3", "group": "SiH₃, which leaves", "length_ang": 2.341, "bond_order": 0.99, "charge": 0.39}, {"atoms": "Si2–Si1", "group": "SiH₃", "length_ang": 2.335, "bond_order": 0.99, "charge": 0.39, "angle_from_the_leaving_atom": 115}, {"atoms": "Si2–O5", "group": "O(O)", "length_ang": 2.341, "bond_order": 0.15, "charge": -0.6, "hydrogen_bonds_accepted": 1, "angle_from_the_leaving_atom": 77}, {"atoms": "Si2–H10", "group": "H", "length_ang": 1.521, "bond_order": 0.86, "charge": -0.21, "angle_from_the_leaving_atom": 103}, {"atoms": "Si2–H11", "group": "H", "length_ang": 1.495, "bond_order": 0.92, "charge": -0.15, "angle_from_the_leaving_atom": 117}]}, {"point": "intermediate 2", "what": "an adduct", "molecules": "Si₃H₉O₂⁻ + H₂O", "free_energy_at_25_C_kJ_per_mol": {"ωB97M-V": 9.1, "PBE0-D3(BJ)": 13.1, "r²SCAN-D4": 5.8, "LC-ωPBE-D3(BJ)": 18.7, "CCSD(T)": 13.4, "ωB97M-V in C-PCM": -6.8}, "energy_without_thermal_terms_by_ωB97M-V_kJ_per_mol": -43.2, "centre": "Si2", "centre's_charge": 0.4, "centre's_neighbours": [{"atoms": "Si2–Si3", "group": "SiH₃, which leaves", "length_ang": 2.36, "bond_order": 0.93, "charge": 0.33}, {"atoms": "Si2–Si1", "group": "SiH₃", "length_ang": 2.347, "bond_order": 0.97, "charge": 0.34, "angle_from_the_leaving_atom": 118}, {"atoms": "Si2–O5", "group": "O(O)", "length_ang": 1.92, "bond_order": 0.35, "charge": -0.57, "hydrogen_bonds_accepted": 1, "angle_from_the_leaving_atom": 86}, {"atoms": "Si2–H10", "group": "H", "length_ang": 1.576, "bond_order": 0.74, "charge": -0.28, "angle_from_the_leaving_atom": 88}, {"atoms": "Si2–H11", "group": "H", "length_ang": 1.501, "bond_order": 0.9, "charge": -0.17, "angle_from_the_leaving_atom": 124}]}, {"point": "saddle 4", "what": "Between the two ends of its descents, Si3–O5 forms, Si2–Si3 breaks and O4–O5 breaks.", "unstable_mode_per_cm": "507i", "that_mode_mostly_changes": ["O4–O5", "Si3–O5"], "free_energy_at_25_C_kJ_per_mol": {"ωB97M-V": 46.3, "PBE0-D3(BJ)": 36.8, "r²SCAN-D4": 4.6, "LC-ωPBE-D3(BJ)": 75.3, "CCSD(T)": 35.2, "ωB97M-V in C-PCM": 29.3}, "energy_without_thermal_terms_by_ωB97M-V_kJ_per_mol": 2.1, "centre": "Si2", "centre's_charge": 0.58, "centre's_neighbours": [{"atoms": "Si2–Si3", "group": "SiH₃, which leaves", "length_ang": 2.466, "bond_order": 0.68, "charge": 0.32}, {"atoms": "Si2–Si1", "group": "SiH₃", "length_ang": 2.434, "bond_order": 0.83, "charge": 0.24, "angle_from_the_leaving_atom": 89}, {"atoms": "Si2–O5", "group": "O(O)", "length_ang": 1.779, "bond_order": 0.49, "charge": -0.6, "hydrogen_bonds_accepted": 1, "angle_from_the_leaving_atom": 68}, {"atoms": "Si2–H10", "group": "H", "length_ang": 1.497, "bond_order": 0.9, "charge": -0.18, "angle_from_the_leaving_atom": 124}, {"atoms": "Si2–H11", "group": "H", "length_ang": 1.501, "bond_order": 0.88, "charge": -0.19, "angle_from_the_leaving_atom": 125}], "other_changing_bonds": [{"atoms": "Si3–O5", "length_ang": 2.453, "bond_order": 0.2}, {"atoms": "O4–O5", "length_ang": 1.664, "bond_order": 0.76}]}, "the products' complex"], "barrier_at_25_C_kJ_per_mol": {"ωB97M-V": 46.3, "PBE0-D3(BJ)": 36.8, "r²SCAN-D4": 24.1, "LC-ωPBE-D3(BJ)": 75.3, "CCSD(T)": 35.2, "ωB97M-V in C-PCM": 36.1}}, "net_reaction": {"about": "That bond's reaction with the neutral reagent, between separate molecules in the continuum with no explicit water, each at 1 mol/L but for water, which is pure. The path's own products may differ from these, as by taking up water. Against eight measured equilibria, ωB97M-V's net reactions are 28 kJ/mol (109%) too favourable for the four in which HF replaces a borate's OH, and 6 (47%) off on average for the rest.", "smiles": "OO + [SiH3][SiH2][SiH3] >> O + [SiH3]O[SiH2][SiH3]", "free_energy_at_25_C_kJ_per_mol": {"ωB97M-V": -490.0, "PBE0-D3(BJ)": -463.2, "r²SCAN-D4": -476.5, "LC-ωPBE-D3(BJ)": -479.0, "CCSD(T)": -498.5, "ωB97M-V in C-PCM": -492.0}, "energy_without_thermal_terms_by_ωB97M-V_kJ_per_mol": -505.6}, "starts_in_the_search": 9308, "series": ["Si–SiH₃, with H or SiH₃ on the centre, in which what changes is the number of SiH₃ groups on the centre", "Si(SiH₃)–SiH₃, with H or OH on the centre, in which what changes is the number of OH groups on the centre", "Si(SiH₃)–SiH₃, with H or F on the centre, in which what changes is the number of F groups on the centre", "MH₂ with two M′H₃ groups, one of which leaves, in which what changes is the elements M and M′", "SiH₂(SiH₃)–SiH₃ with each etchant"], "structures_ang": {"the separate cluster": ["Si 0.111 -1.782 0.814", "Si -0.860 0.305 0.353", "Si 0.521 1.559 -1.073", "H 0.327 -2.533 -0.451", "H 1.427 -1.596 1.481", "H -0.759 -2.597 1.703", "H -2.189 0.105 -0.289", "H -1.071 1.049 1.626", "H -0.070 2.893 -1.359", "H 0.709 0.839 -2.360", "H 1.854 1.757 -0.445"], "the reactants' complex": ["Si 0.450 2.355 -0.007", "Si -1.111 0.931 0.994", "Si -1.566 -0.926 -0.342", "O 1.106 -0.510 0.433", "O 1.323 -1.515 1.475", "O 2.063 -1.580 -1.705", "H 0.976 1.781 -1.272", "H 1.599 2.634 0.897", "H -0.149 3.678 -0.356", "H -0.684 0.520 2.358", "H -2.379 1.708 1.220", "H -1.127 -2.200 0.294", "H -3.035 -1.099 -0.581", "H -0.952 -0.808 -1.689", "H 0.521 -2.065 1.418", "H 1.301 -1.748 -2.277", "H 1.665 -1.156 -0.860"], "saddle 1": ["Si -1.823 -1.053 -1.320", "Si 0.099 0.158 -1.901", "Si 1.740 -0.128 -0.269", "O -0.199 0.615 0.870", "O -0.127 2.055 1.091", "O 0.056 -0.386 3.254", "H -2.395 -1.797 -2.481", "H -1.522 -2.061 -0.269", "H -2.896 -0.160 -0.807", "H -0.263 1.599 -2.012", "H 0.542 -0.249 -3.273", "H 2.993 -0.575 -0.999", "H 2.242 1.113 0.392", "H 1.515 -1.275 0.648", "H 0.828 2.238 1.007", "H -0.729 -0.104 3.744", "H -0.060 0.008 2.323"], "intermediate 1": ["Si -1.471 0.100 2.079", "Si 0.574 -0.741 1.289", "Si 1.420 0.828 -0.273", "O 0.989 -0.496 -1.594", "O 1.253 -0.014 -2.951", "O -1.616 -1.203 -1.838", "H -2.017 -0.654 3.242", "H -2.498 0.055 0.999", "H -1.329 1.523 2.497", "H 0.335 -2.155 0.875", "H 1.499 -0.794 2.461", "H 2.846 0.827 -0.728", "H 1.672 1.814 0.915", "H 0.514 1.782 -1.000", "H 0.613 0.716 -3.051", "H -0.667 -0.937 -1.705", "H -2.115 -0.652 -1.217"], "saddle 2": ["Si 0.244 2.632 0.717", "Si 0.741 0.911 -0.794", "Si 1.100 -1.341 0.271", "O -0.569 -0.880 0.527", "O -1.487 -1.877 1.389", "O -2.381 -1.207 -1.589", "H 1.110 2.533 1.928", "H 0.415 4.018 0.189", "H -1.167 2.526 1.189", "H -0.235 1.050 -1.924", "H 2.068 1.269 -1.408", "H 2.287 -0.803 1.026", "H 1.629 -1.963 -0.993", "H 0.898 -2.629 1.081", "H -0.825 -2.575 1.571", "H -1.717 -1.055 -0.880", "H -2.111 -0.609 -2.302"], "the products' complex": ["Si -0.814 0.907 1.615", "Si -1.627 1.499 -0.515", "Si 0.761 -2.345 -0.252", "O 2.431 0.967 -0.853", "O 0.743 -1.030 -1.179", "O -1.303 0.352 -1.647", "H -1.190 -0.490 1.964", "H 0.667 1.017 1.697", "H -1.392 1.811 2.648", "H -1.049 2.824 -0.890", "H -3.103 1.684 -0.441", "H 1.464 -2.130 1.053", "H -0.614 -2.827 0.096", "H 1.452 -3.506 -0.899", "H 1.799 0.191 -0.954", "H -0.466 -0.243 -1.471", "H 2.242 1.320 0.028"], "saddle 3": ["Si 0.136 1.892 0.652", "Si 1.411 0.222 -0.367", "Si 0.369 -0.901 -2.136", "O 0.196 -1.462 2.017", "O -0.255 -1.035 0.693", "O -2.827 -0.622 0.989", "H 0.018 1.673 2.119", "H -1.242 1.924 0.087", "H 0.691 3.268 0.472", "H 2.534 0.980 -1.058", "H 2.221 -0.614 0.570", "H -1.114 -0.815 -2.061", "H 0.761 -0.341 -3.464", "H 0.737 -2.345 -2.158", "H 1.166 -1.391 1.938", "H -2.969 0.322 0.826", "H -1.830 -0.753 0.880"], "intermediate 2": ["Si 0.211 1.988 0.594", "Si 1.141 -0.020 -0.189", "Si 0.187 -1.033 -2.094", "O 0.195 -0.993 2.280", "O -0.010 -1.161 0.842", "O -2.660 -0.676 0.576", "H -0.923 1.888 1.560", "H -0.296 2.782 -0.566", "H 1.244 2.849 1.247", "H 2.068 0.806 -1.160", "H 2.306 -0.589 0.566", "H -0.945 -1.993 -1.934", "H -0.299 0.049 -3.002", "H 1.244 -1.762 -2.858", "H 1.036 -1.461 2.429", "H -2.816 0.163 1.034", "H -1.685 -0.839 0.677"], "saddle 4": ["Si -1.074 0.324 2.518", "Si -0.603 -0.500 0.276", "Si 1.621 0.561 0.397", "O -0.288 -1.862 -2.314", "O 0.359 -0.824 -1.185", "O 0.230 1.248 -3.026", "H -0.007 0.035 3.530", "H -2.324 -0.273 3.097", "H -1.276 1.806 2.590", "H -1.795 0.146 -0.360", "H -0.891 -1.937 0.599", "H 1.464 1.784 1.247", "H 2.459 -0.383 1.194", "H 2.444 0.988 -0.767", "H -0.021 -2.697 -1.897", "H -0.576 1.070 -3.532", "H 0.276 0.514 -2.368"]}, "run_times": ["search by a learned potential (OrbMol-v2) plus a model of solvation, 3 runs (11 to 17 atoms): 46 to 1,081 s each on 16 vCPUs (AMD EPYC).", "convergence of saddles, with the descents to their ends, by B3LYP-D4 in C-PCM water, in PySCF, 4 runs (17 atoms): 307 to 419 s each on 4 vCPUs (AMD EPYC, Intel Xeon).", "relaxation of the lowest candidates by B3LYP-D4 in C-PCM water, in PySCF, 9 runs (3 to 17 atoms): 17 to 327 s each on 4 vCPUs (AMD EPYC, Intel Xeon).", "vibrations by B3LYP-D4 in C-PCM water, in PySCF, 8 runs (17 atoms): 143 to 275 s each on 16 vCPUs (AMD EPYC, Intel Xeon).", "vibrations by B3LYP-D4 in C-PCM water, in PySCF, 5 runs (3 to 12 atoms): 7 to 183 s each on 4 vCPUs (AMD EPYC).", "search by a learned potential (OrbMol-v2) plus a model of solvation, 3 runs (3 to 6 atoms): 10 to 418 s each on 4 vCPUs (AMD EPYC).", "def2-TZVPD single points in PySCF, in four functionals in SMD water, and in ωB97M-V also in C-PCM and a vacuum, 13 runs (3 to 17 atoms): 18 to 399 s each on 4 vCPUs (AMD EPYC, Intel Xeon)."]}